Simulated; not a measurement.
{"material": "amorphous As₃₉Te₆₁", "nominal_atomic_percent": {"As": 39.0, "Te": 61.0}, "how_its_cells_were_made": "A learned potential (a NEP) cooled 6 melts of about 100 atoms (starting temperature 1200 K) at 0.7 K/ps, under 0.3 GPa, and another, PET-MAD, annealed them. VASP, in r²SCAN+rVV10 without spin, then relaxed each glass's atoms and volume at 0 K. The melts were cooled under a load, which was chosen to bring six trial glasses near their measured densities. So fast a quench leaves more disorder than a real glass has, and the composition may really crystallise or unmix.", "cell": "Number 4 of 6. One cell's values scatter about the glass's.", "atoms_in_the_cell": {"As": 40, "Te": 62}, "structure": {"method": "A learned potential's quench, last relaxed in r²SCAN+rVV10 by our DFT code.", "cubic_cell_side_angstrom": 14.946, "positions_angstrom": {"As": [[5.0, 0.91, 3.51], [5.87, 1.31, 11.49], [8.42, 14.29, 9.57], [13.55, 5.69, 1.08], [3.47, 7.2, 1.96], [9.38, 9.3, 6.72], [5.08, 8.36, 3.55], [14.81, 11.3, 6.73], [8.98, 0.22, 2.91], [11.51, 0.31, 9.91], [14.64, 11.49, 4.24], [4.64, 10.62, 2.48], [14.38, 1.7, 1.53], [6.24, 13.09, 9.28], [6.14, 3.04, 6.77], [7.26, 13.61, 2.0], [5.9, 5.33, 5.9], [7.47, 1.94, 4.95], [11.73, 13.61, 4.23], [10.69, 3.83, 10.33], [7.31, 3.61, 3.11], [3.67, 2.15, 5.22], [2.14, 1.71, 10.16], [6.99, 9.52, 7.41], [4.1, 4.59, 4.38], [8.81, 2.29, 1.57], [12.35, 11.08, 7.0], [10.1, 7.08, 7.6], [14.18, 13.95, 4.26], [14.66, 11.83, 12.96], [9.55, 6.47, 11.97], [7.44, 9.34, 12.8], [7.11, 10.76, 9.59], [13.7, 7.31, 14.15], [8.63, 12.3, 0.37], [0.6, 4.74, 3.67], [5.17, 2.85, 1.97], [12.95, 2.08, 14.41], [13.75, 0.26, 11.05], [11.92, 6.39, 4.1]], "Te": [[8.55, 14.2, 13.46], [6.56, 10.72, 14.84], [2.71, 13.34, 11.06], [6.49, 13.08, 6.05], [12.04, 11.01, 3.82], [11.14, 14.44, 1.59], [9.9, 12.79, 11.36], [13.28, 4.14, 4.9], [14.6, 14.02, 1.57], [13.99, 7.24, 10.41], [4.67, 6.15, 8.06], [1.52, 4.27, 14.79], [9.45, 5.59, 5.03], [8.18, 3.32, 8.45], [2.71, 9.49, 1.06], [6.67, 1.77, 0.08], [10.18, 8.71, 9.86], [1.36, 6.91, 13.75], [2.87, 14.45, 6.64], [13.47, 9.51, 0.63], [7.76, 11.81, 3.91], [14.45, 7.38, 2.93], [12.23, 1.88, 3.08], [4.01, 2.41, 13.08], [14.86, 3.11, 12.85], [4.69, 9.78, 9.98], [3.18, 11.82, 8.76], [10.36, 1.73, 11.85], [1.24, 2.07, 4.3], [14.56, 12.76, 10.45], [5.29, 6.22, 0.13], [12.57, 7.39, 6.75], [9.3, 7.96, 14.1], [12.34, 2.58, 8.71], [4.55, 1.37, 9.23], [9.09, 13.78, 7.08], [12.03, 10.82, 9.68], [7.14, 7.41, 2.29], [0.9, 0.84, 7.96], [12.99, 14.58, 13.47], [5.48, 13.41, 11.83], [2.26, 0.4, 13.83], [10.99, 5.75, 1.46], [3.31, 11.66, 4.56], [14.86, 5.38, 8.63], [3.84, 13.51, 0.27], [5.17, 7.91, 12.88], [1.45, 9.84, 12.44], [7.05, 7.39, 8.97], [2.16, 4.4, 9.95], [11.93, 5.35, 12.2], [3.31, 9.45, 6.27], [8.22, 4.35, 12.99], [9.81, 2.78, 5.96], [12.33, 10.67, 13.28], [2.09, 5.55, 5.7], [12.58, 13.71, 7.04], [0.98, 9.22, 9.78], [6.44, 4.16, 10.88], [2.85, 14.56, 2.66], [9.17, 8.52, 4.13], [0.61, 8.78, 6.32]]}}, "density": {"method": "The volume that VASP's r²SCAN+rVV10 gave after the learned potential's quench.", "known_error": "It was about 4% under the measured density in 32 chalcogenide glasses and films.", "g_per_cm3": 5.43}, "thermal_conductivity": {"method": "Calculated by the harmonic theory of Allen and Feldman, in r²SCAN+rVV10 without spin, by our plane-wave PAW DFT code. That relaxed the cell's atoms again at its volume, to 0.003 eV/Å, and found its force constants by perturbation theory, at 300 eV and Γ. They were interpolated to 4×4×4 wavevectors. The long-ranged forces of the Born charges are left out in this cell, where the filled and empty levels at that k-point, which may be a defect's, lie within 0.5 eV, and the levels there are smeared by 0.05 eV. A mode's diffusivity sums its couplings to the others by the heat flux, and we gave that sum's delta function a Gaussian's standard deviation of 0.28 meV, which is four spacings of the lower half of the modes. The modes have Bose–Einstein statistics, and the structure is frozen at every temperature. Anharmonicity, the long free paths of sound waves, any electrons' heat and a film's interfaces are left out.", "known_error": "It usually reads low, and it failed its check on changes. For about 35 chalcogenide glasses and films at room temperature, it gave a median of about 0.75 of the measured value, and 0.6 to 1.15 for eight in ten. Most bulk selenides read about 0.7, as did Ge₂Sb₂Te₅, the best-measured film, while one laboratory's films and two Te-rich glasses mostly read high. It followed the changes among bulk Ge–Ga–Se glasses, but among like tellurides it did worse than assuming none. Other temperatures are unchecked, and many such glasses soften or crystallise below 600 K.", "at_300_k_w_per_m_k": 0.146, "along_x_y_and_z_at_300_k_w_per_m_k": [0.142, 0.146, 0.152], "by_temperature_w_per_m_k": {"100 K": 0.138, "150 K": 0.143, "200 K": 0.145, "250 K": 0.146, "300 K": 0.146, "400 K": 0.147, "500 K": 0.147, "600 K": 0.147}}, "run_times": ["r²SCAN+rVV10 relaxation, perturbation theory and Allen–Feldman sums in our DFT code (102 atoms): 3,026 s on 16 vCPUs (AMD EPYC)."]}